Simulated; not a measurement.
{"formula": "C22H16Cl2CuN8O8", "space_group": "P-1", "property": "orbital make-up of the electronic states", "method": {"name": "r²SCAN+rVV10, with Löwdin's projections of the states", "program": "our DFT code", "known_error": "In our tests on 61 crystals, our DFT code and VASP agreed within 0.05 eV on a centre and 1 point on a share nine times in ten, but another choice of orbitals often changes a share by 10 to 60% of itself, and typically moves a centre by 0.1 eV, or by 0.3 for an early metal's d and 0.7 for a metal's p."}, "notes": ["Our DFT code projects the states on free atoms' orbitals, made orthogonal by Löwdin's method, and our own script averages over energy, so counts and shares are approximate.", "A shell's centre is the mean energy of the middle 80% of its filled states, over all its element's atoms, and its marks are the means around their 10% and 90% points. Its count includes its share of the bonds, so a formally empty shell has one too.", "Energies are from the valence-band top, and states are counted down to −12 eV. A shell may have gaps between its marks, so its centre is a mean and needn't be a level. Weight in a distant band can pull a mark far out, and the centre too.", "The shares of the highest filled and the lowest empty state are means over any states that are degenerate with them. Those within 0.3 eV can differ, since a flatter band nearby can outweigh that state.", "The rest of the states lies in shells that aren't named, such as most elements' outer s, or in no orbital, as between the atoms. Most metals' empty p shells aren't projected on, so their neighbours' counts and shares take in part of that weight.", "The remaining notes are on the crystal's structure and ground state.", "Without a U, the gap in r²SCAN+rVV10 of a compound with moments on an open d shell can be several times too narrow.", "r²SCAN+rVV10 can choose the wrong magnetic order, or give one to a crystal that really has none."], "caution": "Some of these results are doubtful; see the notes after them.", "values": {"filled_shells": {"Cu 3d": {"electrons_per_atom": 9.3, "centre_eV": -2.12, "lower_mark_eV": -4.5, "upper_mark_eV": -0.6}, "C 2p": {"electrons_per_atom": 2.7, "centre_eV": -5.32, "lower_mark_eV": -10.0, "upper_mark_eV": -1.5}, "O 2p": {"electrons_per_atom": 4.7, "centre_eV": -3.49, "lower_mark_eV": -8.2, "upper_mark_eV": -1.1}, "N 2p": {"electrons_per_atom": 3.3, "centre_eV": -5.21, "lower_mark_eV": -10.2, "upper_mark_eV": -1.5}, "H 1s": {"electrons_per_atom": 0.7, "centre_eV": -6.17, "lower_mark_eV": -10.2, "upper_mark_eV": -3.6}, "Cl 3p": {"electrons_per_atom": 1.4, "centre_eV": -8.04, "lower_mark_eV": -8.3, "upper_mark_eV": -6.1}}, "shares_within_0.3_eV_of_the_valence_band_top_percent": {"C 2p": 43, "N 2p": 26, "Cu 3d": 19, "O 2p": 6, "the rest": 6}, "shares_within_0.3_eV_of_the_conduction_band_bottom_percent": {"Cu 3d": 57, "N 2p": 25, "C 2p": 4, "H 1s": 1, "the rest": 13}, "shares_of_the_highest_filled_state_percent": {"N 2p": 42, "Cu 3d": 30, "C 2p": 10, "H 1s": 2, "the rest": 17}, "shares_of_the_lowest_empty_state_percent": {"Cu 3d": 57, "N 2p": 25, "C 2p": 4, "H 1s": 1, "the rest": 13}, "other_spins_edge_below_the_valence_band_top_eV": 0.02, "other_spins_edge_above_the_conduction_band_bottom_eV": 0.64, "top_and_bottom_have_opposite_spins": true}, "structure": {"cell": {"a": 7.329, "b": 8.921, "c": 9.683, "alpha": 93.07, "beta": 108.46, "gamma": 103.46}, "sites": [["Cu", "1a", 0, 0, 0], ["C", "2i", 0.049, 0.8092, 0.2329], ["C", "2i", 0.1354, 0.7431, 0.3551], ["C", "2i", 0.1615, 0.219, 0.8459], ["C", "2i", 0.2877, 0.5202, 0.1269], ["C", "2i", 0.3174, 0.6252, 0.0334], ["C", "2i", 0.3584, 0.4208, 0.7373], ["C", "2i", 0.3416, 0.7829, 0.4166], ["C", "2i", 0.3585, 0.9488, 0.2332], ["C", "2i", 0.4551, 0.8859, 0.3548], ["C", "2i", 0.4513, 0.4975, 0.2417], ["C", "2i", 0.4866, 0.2905, 0.9453], ["O", "2i", 0.0061, 0.2124, 0.1686], ["O", "2i", 0.032, 0.633, 0.642], ["O", "2i", 0.145, 0.9085, 0.6683], ["O", "2i", 0.2013, 0.2157, 0.4169], ["N", "2i", 0.1603, 0.9116, 0.1731], ["N", "2i", 0.221, 0.1437, 0.9594], ["N", "2i", 0.3276, 0.3149, 0.8313], ["N", "2i", 0.4191, 0.1852, 0.0218], ["H", "2i", 0.0471, 0.6632, 0.4036], ["H", "2i", 0.1396, 0.4517, 0.1149], ["H", "2i", 0.1987, 0.6486, 0.9444], ["H", "2i", 0.2301, 0.4351, 0.6518], ["H", "2i", 0.3839, 0.0805, 0.6001], ["H", "2i", 0.4129, 0.7344, 0.5132], ["H", "2i", 0.4413, 0.0313, 0.1822], ["H", "2i", 0.4249, 0.4131, 0.3142], ["Cl", "2i", 0.007, 0.2206, 0.3204]], "relaxed_in": "r²SCAN+rVV10", "starting_structure": "a measured one from the Crystallography Open Database"}, "ground_state": {"method": "r²SCAN+rVV10", "program": "our DFT code", "energy_above_hull_meV_per_atom": 538, "magnetic_order": "ferromagnetic", "kind_of_order_is_decided_in_this_method": false}, "notes_on_the_results": {"notes": ["What a shell has below the lowest energy that is counted, as in the 2s bands of N, O and F, is left out, so its count can be short. That limit may run through a band here, so the marks and centres of C 2p, N 2p and H 1s may depend on it.", "The remaining notes are on the crystal's structure and ground state.", "The magnetic order is undecided, since the lowest states are too close to rank with confidence. The spins lie 7.3 Å or more apart and hardly couple, so they would be paramagnetic at all but the lowest temperatures."]}, "run_times": {"this_property": ["Our DFT code, r²SCAN+rVV10 single point with density of states (57 atoms, 36 k-points, 378-point k-mesh for the density of states, spin-polarised): 3.4 min on 16 vCPUs (AMD EPYC)."]}}